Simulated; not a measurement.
{"formula": "PbS", "space_group": "Fm-3m", "property": "sound speeds, the Debye temperature, and rough estimates of the thermal conductivity", "method": {"name": "Christoffel's equation for sound, starting from the crystal as relaxed in revTPSS", "program": "VASP 6.6.1", "run_in": "revTPSS", "by_quantity": ["Debye temperature, longitudinal speed of sound, transverse speed of sound: revTPSS, from the elastic constants"], "in_general": "The elastic constants, from strained cells in the ground state's own method, give the speeds and the Debye temperature. Cahill's model gives the conductivity of a glass, and Slack's formula a rough one for the crystal, with no scattering calculated and the anharmonicity guessed from Poisson's ratio. In our test on 51 measured crystals, with r²SCAN's elastic constants, Slack's was typically off by a factor of 2.6, either way. The ground state's own program gives the stresses. Our own scripts fit the elastic constants to them, and apply the published formulas."}, "values": {"longitudinal_sound_speed_of_a_polycrystal_in_km/s": 3.59, "shear_sound_speed_of_a_polycrystal_in_km/s": 2.0, "Debye_mean_of_the_sound_speeds_in_km/s": 2.13, "highest_sound_speed_in_any_direction_in_km/s": 4.33, "lowest_sound_speed_in_any_direction_in_km/s": 1.52, "acoustic_impedance_of_a_polycrystal_in_MRayl": 26.9, "Debye_temperature_from_the_elastic_constants_in_K": 213, "least_lattice_thermal_conductivity_at_300_K_by_Cahill's_model_in_W/(m_K)": 0.46, "lattice_thermal_conductivity_at_300_K_by_Slack's_formula_in_W/(m_K)": 8.5}, "structure": {"cell": {"a": 5.964}, "sites": [["Pb", "4a", 0, 0, 0], ["S", "4b", 0.5, 0.5, 0.5]], "relaxed_in": "revTPSS", "starting_structure": "a measured one from the Crystallography Open Database"}, "notes_on_the_results": {"notes": ["Sound, from the elastic constants by VASP's revTPSS: in a polycrystal 3.59 km/s lengthwise and 2.00 in shear, from a bulk modulus of 56.8 GPa, a shear modulus of 30.0 GPa and a density of 7.49 g/cm³. Its acoustic impedance is 26.9 MRayl.", "The three waves' speeds in km/s are 4.33, 1.52 and 1.52 along a. Over all directions they range from 1.52 to 4.33.", "Debye temperature: 213 K, from a mean speed of 2.13 km/s, which is over the single crystal's directions and weights the slowest waves most.", "Cahill's model gives 0.46 W/(m K) at 300 K for the conductivity that its lattice would have as a glass, which is roughly the least that it could have.", "Slack's formula gives 8.5 W/(m K) at 300 K, for 2 atoms in the primitive cell and a Grüneisen parameter of 1.63, which is only guessed from Poisson's ratio, 0.28. No scattering of phonons was calculated."]}, "run_times": {"this_calculation": ["The learned potential PET-OMat, finite-difference Hessian to precondition DFT's relaxation, 2 runs (2 atoms): 1 s each on 4 vCPUs (AMD EPYC).", "VASP, revTPSS relaxation in a fixed cell for the elastic constants, 2 runs (2 atoms, 1,024 k-points, 1 step): 31 to 46 s each on 16 vCPUs.", "Together these used 21 vCPU-minutes."]}}